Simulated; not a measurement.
{"material": "amorphous Al₇₄B₂₆ oxide", "nominal_atomic_percent": {"Al": 29.6, "B": 10.4, "O": 60.0}, "how_its_cells_were_made": "The learned potential PET-MAD-S 1.6 cooled 6 melts of about 100 atoms (starting temperature 3400 to 3700 K) at 93 to 100 K/ps, with its pressure corrected to DFT's, to 45% of their starting temperature, and then to 300 K in a few ps. VASP, in r²SCAN+rVV10 without spin, then relaxed each glass's atoms and volume at 0 K. Springs kept the hot anions from pairing. So fast a quench leaves more disorder than a real glass has, and the composition may really crystallise or unmix.", "cell": "Number 5 of 6. One cell's values scatter about the glass's.", "atoms_in_the_cell": {"Al": 30, "B": 10, "O": 60}, "structure": {"method": "A learned potential's quench, last relaxed in r²SCAN+rVV10 by our DFT code.", "cubic_cell_side_angstrom": 10.176, "positions_angstrom": {"Al": [[6.25, 6.04, 1.52], [5.37, 8.21, 5.27], [3.67, 7.06, 7.11], [7.57, 8.02, 2.88], [8.13, 5.34, 6.27], [0.98, 1.45, 5.78], [4.6, 3.38, 2.55], [5.9, 5.78, 4.4], [0.94, 5.87, 8.11], [4.99, 9.46, 9.82], [7.43, 3.12, 5.11], [9.64, 3.14, 7.81], [1.68, 6.8, 3.7], [2.02, 3.62, 3.61], [5.26, 4.38, 7.5], [4.42, 2.68, 5.57], [3.05, 0.78, 1.72], [3.01, 9.84, 7.6], [8.46, 9.94, 5.48], [6.97, 3.66, 9.87], [2.85, 5.62, 1.1], [0.22, 9.34, 3.8], [4.26, 8.17, 2.26], [4.28, 2.16, 9.63], [7.96, 9.29, 9.84], [9.32, 1.81, 10.12], [2.07, 4.47, 6.17], [1.32, 8.48, 9.14], [7.83, 6.22, 8.88], [3.0, 9.66, 4.69]], "B": [[10.03, 0.21, 7.95], [0.14, 5.45, 0.13], [1.76, 2.34, 9.86], [9.96, 8.79, 1.29], [6.23, 0.58, 5.7], [9.23, 7.91, 7.5], [9.35, 6.05, 2.29], [4.8, 6.62, 9.4], [7.19, 2.89, 2.64], [9.58, 2.49, 2.6]], "O": [[8.81, 6.89, 6.62], [3.95, 8.71, 6.39], [6.53, 0.01, 9.99], [8.0, 6.33, 2.3], [0.37, 7.56, 7.98], [7.38, 4.96, 4.75], [10.07, 1.47, 7.24], [1.21, 10.01, 8.31], [0.48, 2.74, 9.49], [9.22, 0.26, 9.22], [5.41, 7.81, 9.28], [1.5, 5.67, 9.98], [8.68, 3.64, 6.36], [8.64, 8.92, 4.01], [4.84, 6.46, 5.71], [5.49, 3.3, 8.99], [6.15, 2.71, 3.48], [6.97, 3.21, 1.35], [10.03, 0.53, 4.83], [6.57, 7.4, 4.24], [9.28, 9.34, 7.03], [4.5, 5.9, 8.27], [0.5, 9.5, 2.14], [0.4, 8.07, 0.33], [8.53, 8.75, 1.31], [4.35, 8.77, 3.91], [5.93, 3.43, 6.09], [2.93, 4.17, 2.02], [0.6, 2.96, 2.84], [1.97, 5.26, 4.46], [8.31, 2.89, 9.09], [0.72, 4.32, 7.39], [2.24, 6.12, 6.93], [9.51, 5.55, 9.19], [2.64, 0.57, 3.37], [4.12, 0.52, 8.79], [3.89, 9.44, 1.09], [2.4, 0.47, 6.11], [4.97, 1.0, 5.63], [4.37, 2.02, 1.28], [2.85, 6.98, 2.3], [9.86, 5.16, 1.35], [5.4, 5.13, 2.8], [0.02, 6.72, 3.09], [2.8, 2.99, 9.32], [6.97, 5.3, 7.64], [3.65, 3.78, 6.74], [8.21, 7.93, 8.71], [2.94, 8.2, 8.56], [5.97, 7.78, 1.85], [3.71, 3.08, 4.04], [8.41, 2.91, 3.36], [6.59, 9.43, 5.87], [1.87, 1.27, 0.54], [1.61, 8.41, 4.48], [4.46, 6.07, 0.45], [7.42, 1.29, 5.5], [6.96, 5.44, 0.02], [9.19, 1.64, 1.61], [1.5, 2.99, 5.3]]}}, "density": {"method": "The volume that VASP's r²SCAN+rVV10 gave after the learned potential's quench.", "known_error": "It was 4% from the measured density (root mean square) in 45 oxide glasses and dense films.", "g_per_cm3": 2.96}, "thermal_conductivity": {"method": "Calculated by the harmonic theory of Allen and Feldman, in r²SCAN+rVV10 without spin, by our plane-wave PAW DFT code. That relaxed the cell's atoms again at its volume, to 0.003 eV/Å, and found its force constants by perturbation theory, at 500 eV and Γ. They were interpolated to 4×4×4 wavevectors, with the long-ranged forces of the Born charges. A mode's diffusivity sums its couplings to the others by the heat flux, and we gave that sum's delta function a Gaussian's standard deviation of 1.7 meV, which is four spacings of the lower half of the modes. The modes have Bose–Einstein statistics, and the structure is frozen at every temperature. Anharmonicity, the long free paths of sound waves, any electrons' heat and a film's interfaces are left out.", "known_error": "It usually reads low, and it failed its check on films. For about 55 bulk oxide glasses at room temperature, it gave a median 0.8 of the measured value, and 0.65 to 1.1 for eight in ten. About a quarter of those were measured as diffusivities, which we multiplied by our own heat capacities. For 19 oxide and nitride films the median was 0.8 too, but that range was 0.5 to 1.6, and it predicted the changes between one laboratory's films no better than assuming none. In–Zn and In–Ga–Zn oxides read 0.45 to 0.75, and no oxide of Hf or Zr could be checked. Other temperatures are nearly unchecked, and the cold values can be much lower still, as Si₃N₄'s was at 100 K.", "at_300_k_w_per_m_k": 1.25, "along_x_y_and_z_at_300_k_w_per_m_k": [1.34, 1.2, 1.21], "by_temperature_w_per_m_k": {"100 K": 0.496, "150 K": 0.769, "200 K": 0.978, "250 K": 1.13, "300 K": 1.25, "400 K": 1.4, "500 K": 1.49, "600 K": 1.55}}, "dielectric_response": {"method": "Perturbation theory in r²SCAN+rVV10 by our DFT code, on a shifted 2×2×2 mesh, with the ions' part from the harmonic modes at Γ. One soft mode can dominate that part in a cell.", "known_error": "These weren't themselves checked against measurements. In 356 oxide cells both constants were a median 2% above those of a method in VASP, whose static constant erred by about 25% against measured oxides. That one was 1.6 to 1.8 times too high for five of nine films with much La or Zr, and only 0.4 to 0.6 of the four highest measured constants, those of Nb₂O₅, SrTa₂O₆, LaLuO₃ and a bismuth borate.", "electronic_dielectric_constant": 2.71, "static_dielectric_constant": 7.2, "mean_born_charges_e": {"Al": 2.79, "B": 2.22, "O": -1.76}}, "run_times": ["r²SCAN+rVV10 relaxation, perturbation theory with a field and Allen–Feldman sums in our DFT code (100 atoms): 358 s on 16 vCPUs (AMD EPYC)."]}